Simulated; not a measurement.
{"formula": "Nd2Zr2O7", "space_group": "Fd-3m", "property": "sound speeds, the Debye temperature, and rough estimates of the thermal conductivity", "method": {"name": "Christoffel's equation for sound, starting from the crystal as relaxed in LDA", "program": "dft", "run_in": "LDA", "by_quantity": ["Debye temperature, longitudinal speed of sound, transverse speed of sound: LDA, from the elastic constants"], "in_general": "The elastic constants, from strained cells in the ground state's own method, give the speeds and the Debye temperature. Cahill's model gives the conductivity of a glass, and Slack's formula a rough one for the crystal, with no scattering calculated and the anharmonicity guessed from Poisson's ratio. In our test on 51 measured crystals, with r²SCAN's elastic constants, Slack's was typically off by a factor of 2.6, either way. The ground state's own program gives the stresses. Our own scripts fit the elastic constants to them, and apply the published formulas.", "caveats": ["Our PAW files hold the 4f electrons of Nd in the core, as those of a trivalent ion, so its 4f moments and levels are left out unless a method treats that shell by name."]}, "structure": {"origin_choice": 2, "cell": {"a": 10.56}, "sites": [["Nd", "16c", 0, 0, 0], ["Zr", "16d", 0.5, 0.5, 0.5], ["O", "8a", 0.125, 0.125, 0.125], ["O", "48f", 0.4141, 0.125, 0.125]], "relaxed_in": "LDA", "starting_structure": "a measured one from the Crystallography Open Database"}, "values": {"longitudinal_sound_speed_of_a_polycrystal_in_km/s": 6.92, "shear_sound_speed_of_a_polycrystal_in_km/s": 3.83, "Debye_mean_of_the_sound_speeds_in_km/s": 4.26, "highest_sound_speed_in_any_direction_in_km/s": 6.96, "lowest_sound_speed_in_any_direction_in_km/s": 3.75, "acoustic_impedance_of_a_polycrystal_in_MRayl": 45.5, "Debye_temperature_from_the_elastic_constants_in_K": 535, "least_lattice_thermal_conductivity_at_300_K_by_Cahill's_model_in_W/(m_K)": 1.18, "lattice_thermal_conductivity_at_300_K_by_Slack's_formula_in_W/(m_K)": 9.4}, "notes_on_the_results": {"notes": ["Sound, from the elastic constants by the DFT code's LDA: in a polycrystal 6.92 km/s lengthwise and 3.83 in shear, from a bulk modulus of 186 GPa, a shear modulus of 96.3 GPa and a density of 6.58 g/cm³. Its acoustic impedance is 45.5 MRayl.", "The three waves' speeds in km/s are 6.86, 3.88 and 3.88 along a. Over all directions they range from 3.75 to 6.96.", "Debye temperature: 535 K, from a mean speed of 4.26 km/s, which is over the single crystal's directions and weights the slowest waves most.", "Cahill's model gives 1.18 W/(m K) at 300 K for the conductivity that its lattice would have as a glass, which is roughly the least that it could have.", "Slack's formula gives 9.4 W/(m K) at 300 K, for 22 atoms in the primitive cell and a Grüneisen parameter of 1.65, which is only guessed from Poisson's ratio, 0.28. No scattering of phonons was calculated."]}, "run_times": {"this_calculation": ["LDA relaxation in a fixed cell for the elastic constants, 2 runs (22 atoms, 4×4×4 k-mesh, 4 steps): 12 to 15 s each on 16 vCPUs."]}}